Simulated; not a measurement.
{"formula": "AgIn2AsS2", "space_group": "I-4m2", "property": "point defect", "of": {"defect": "In vacancy"}, "method": {"name": "HSE06 supercell at one k-point, with the atoms held where r²SCAN+rVV10 left them after a search in PBEsol, and corrected for its size", "program": "VASP 6.6.1, with our DFT code for the band gap and the permittivities, and pydefect 0.10.1 for the correction"}, "notes": ["At a charge of −1 or above, the vacancy's holes can bond the anions around it in many ways. So further starting structures brought those anions together, or moved one towards the empty site. The most promising new structures, if any, were also relaxed in r²SCAN+rVV10, and count where it finds them clearly lower. A still lower one isn't ruled out.", "The remaining notes are on the crystal's structure and ground state.", "r²SCAN+rVV10 puts Cu's and Ag's filled d levels too high, so such a compound's gap is typically 0.6 to 1.1 eV too narrow, and can close."], "caution": "Some of these results are doubtful; see the notes after them.", "structure": {"cell": {"a": 4.153, "c": 17.762}, "sites": [["Ag", "2a", 0, 0, 0], ["In", "4e", 0, 0, 0.3378], ["As", "2c", 0, 0.5, 0.25], ["S", "4f", 0, 0.5, 0.5826]], "relaxed_in": "r²SCAN+rVV10", "starting_structure": "a calculated one, made by putting other elements into a structure from the Materials Project or the Crystallography Open Database and relaxing it with the learned potential PET-OMat"}, "values": {"host_band_gap_eV": 0.8, "further_charges_may_be_stable": true}, "ground_state": {"method": "r²SCAN+rVV10", "program": "our DFT code", "energy_above_hull_meV_per_atom": 54, "magnetic_order": "none"}, "notes_on_the_results": {"notes": ["Charges from +1 to −3 were calculated, in a supercell of 54 atoms whose images lie 12.5 Å apart. There, at one mean-value k-point, away from Γ, VASP relaxed 28 defect structures with PBEsol, and then, with r²SCAN+rVV10, the best at each charge that the defect held. A relaxation stops, often at its first step in the second functional, once it is predicted to gain under 4 meV more in the first or 8 meV in the second, and that gain is counted. One that runs out of steps may have up to 50 meV left. The size correction (after Kumagai and Oba) uses a static permittivity of 9.9 to 12.2 by axis, from our DFT code's perturbation theory with r²SCAN. That functional gives this crystal a direct gap of only 0.28 eV, so the permittivity is a rough one, from a coarse k-mesh that avoids the points of high symmetry.", "VASP then ran HSE06 on five of the defect's structures and on the perfect cell, with the atoms held. Those are the states that were stable in r²SCAN or might become so, and the hybrid hasn't tested any other charge. The valence-band top is the perfect cell's highest level, moved by r²SCAN's step from its k-point to the true top, and the gap of 0.8 eV is HSE06's by our DFT code.", "As the Fermi level rises through the gap, the defect's charge goes from +1 to −1. (+1/−1) lies 0.66 eV above the valence-band top and 0.14 eV below the conduction-band bottom. It takes more than one electron at once (negative U), and there the charge 0 lies 0.13 eV higher by a hydrogen-like estimate.", "Counting from the valence-band top, the study from r²SCAN+rVV10's energies, in the same gap, has (+1/−1) at 0.58 eV.", "At a charge of −1, one S atom nearby moves 1.3 Å towards the site, and then has 1 As at 2.32 Å, 1 Ag at 2.57 Å and 1 In at 2.63 Å, while one other S atom moves 0.7 Å towards the site. At a charge of +1, one As atom nearby moves 2.3 Å, into the empty site, and then has 2 S at 2.30 to 2.34 Å and 1 As at 2.54 Å.", "At a charge of +1 it has in effect become As on In's site beside a vacancy of As. No barrier to that change was calculated, so a plain vacancy may persist, with other levels. Only the nearest neighbours are listed, so longer bonds may be left out.", "The study in r²SCAN has these doubts, which the hybrid hasn't tested. With the Fermi level at the conduction-band bottom, Ag on In's site and a distant vacancy of Ag together cost 0.7 eV less, so there this vacancy may turn into such a pair."], "on_the_method": {"known_error": "This sort of defect wasn't checked systematically, but donors' levels deeper than 0.1 eV were 0.3 eV from measured ones on average, and anion vacancies' 0.5 eV."}}, "run_times": {"this_property": ["Our DFT code, r²SCAN single point, 2 runs (6 atoms): 6 s (64 k-points) and 10 s (243 k-points) on 4 vCPUs (Intel Xeon).", "Our DFT code, r²SCAN single point with band energies, 3 runs (6 atoms, 144 k-points): from 9 s (bands at 3 k-points) to 32 s (bands at 87 k-points) on 4 vCPUs, summing to 57 s.", "Our DFT code, HSE06 single point, 2 runs (6 atoms, 147 k-points): 35 to 60 s each on 16 vCPUs (AMD EPYC).", "Our DFT code, HSE06 single point with band energies (6 atoms, 147 k-points, bands at 3 k-points): 84 s on 16 vCPUs (AMD EPYC).", "Our DFT code, r²SCAN single point with band energies (6 atoms, 147 k-points, bands at 4 k-points): 7 s on 4 vCPUs (AMD EPYC).", "Our DFT code, r²SCAN DFPT permittivity and Born charges with their ground state (6 atoms, 64 k-points): 3.4 min on 4 vCPUs (AMD EPYC).", "Our DFT code, r²SCAN DFPT Γ-point phonons with their ground state (6 atoms, 64 k-points): 12 min on 4 vCPUs (AMD EPYC).", "pydefect, finite-size charge corrections, 41 runs: 2 to 3 s each on 4 vCPUs (AMD EPYC), summing to 88 s.", "Its runs, timed or not, include those on the perfect crystal, and the semilocal search for the defect's structures."]}}